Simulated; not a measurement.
{"formula": "LiBa2ReN4", "space_group": "P2_1/m", "property": "Seebeck coefficient against doping and temperature", "of": {"carriers": "holes"}, "method": {"name": "Boltzmann equation at a constant relaxation time, on r²SCAN's bands with spin–orbit coupling", "program": "The DFT code and BoltzTraP2 26.3.1", "known_error": "In our only tests with gaps over 1 eV in r²SCAN, on three oxides and TiCoSb, whose gaps reach 2.2 eV, it fell short of all 14 measured coefficients, typically by a third."}, "notes": ["BoltzTraP2 interpolated the bands from 254 k-points that symmetry leaves distinct, and misses further points near the edges by about 1 meV.", "Each mass is that of one parabolic band with as many holes and the same conductivity or Seebeck coefficient.", "The values without an axis are for grains of all orientations side by side. In so low a symmetry the axes are the conductivity's principal ones, which are found anew at each doping and temperature.", "While one sign of carrier conducts, the coefficient depends on how the relaxation time changes with energy, and not on its length. The second set of values has scattering in proportion to the density of states, which in doped crystals missed measurements by more, nearly always falling short, and sometimes had the wrong sign.", "Doping only moves the Fermi level in the static crystal's bands, which is crude at 10²¹ per cm³. Phonon drag and polarons are left out, and whether the crystal can be so doped or so heated isn't calculated.", "The remaining notes are on the crystal's structure and ground state.", "The gap in r²SCAN is typically 20 to 30% too narrow, by our tests."], "caution": "Some of these results are doubtful; see the notes after them.", "values": {"net_doping_per_cm3": [1e+18, 1e+19, 1e+20, 1e+21], "seebeck_coefficient_microvolt_per_K": {"300 K": [723, 525, 327, 134], "600 K": [778, 579, 381, 182], "900 K": [809, 611, 412, 214]}, "seebeck_coefficient_with_scattering_by_density_of_states_microvolt_per_K": {"300 K": [696, 498, 301, 115], "600 K": [760, 562, 364, 168], "900 K": [795, 596, 398, 200]}, "seebeck_coefficient_by_axis_microvolt_per_K": {"best conducting": {"300 K": [733, 535, 336, 137], "600 K": [770, 571, 372, 169], "900 K": [790, 592, 393, 191]}, "second": {"300 K": [704, 506, 308, 123], "600 K": [781, 583, 385, 193], "900 K": [822, 623, 425, 230]}, "third": {"300 K": [762, 563, 364, 161], "600 K": [819, 621, 422, 224], "900 K": [862, 663, 465, 268]}}, "conductivity_over_relaxation_time_1e18_per_ohm_m_s": {"300 K": [0.0063, 0.063, 0.62, 5.6], "600 K": [0.0048, 0.048, 0.48, 4.4], "900 K": [0.0038, 0.038, 0.38, 3.5]}, "conductivity_over_relaxation_time_by_axis_1e18_per_ohm_m_s": {"best conducting": {"300 K": [0.01, 0.1, 1.0, 10], "600 K": [0.0081, 0.081, 0.8, 7.4], "900 K": [0.0061, 0.06, 0.6, 5.5]}, "second": {"300 K": [0.0074, 0.074, 0.72, 5.8], "600 K": [0.0053, 0.053, 0.52, 4.8], "900 K": [0.0044, 0.044, 0.44, 4.1]}, "third": {"300 K": [0.001, 0.01, 0.1, 1.1], "600 K": [0.0011, 0.011, 0.11, 1.1], "900 K": [0.0011, 0.011, 0.11, 1.1]}}, "fermi_level_below_the_valence_band_top_eV": {"300 K": [-0.16, -0.1, -0.04, 0.03], "600 K": [-0.37, -0.26, -0.14, 0.0], "900 K": [-0.6, -0.42, -0.24, -0.05]}, "conductivity_mass_in_electron_masses": {"300 K": [4.5, 4.5, 4.5, 5.0], "600 K": [5.9, 5.9, 5.9, 6.4], "900 K": [7.3, 7.4, 7.4, 7.9]}, "seebeck_mass_in_electron_masses": {"300 K": [5.9, 5.9, 5.9, 5.2], "600 K": [4.5, 4.5, 4.5, 4.1], "900 K": [3.8, 3.8, 3.8, 3.6]}, "highest_power_factor_over_relaxation_time_1e10_W_per_m_K2_s": {"300 K": 11, "600 K": 15, "900 K": 16}, "doping_at_that_power_factor_per_cm3": {"300 K": 6e+20, "600 K": 9e+20, "900 K": 1e+21}, "seebeck_coefficient_at_that_power_factor_microvolt_per_K": {"300 K": 178, "600 K": 189, "900 K": 214}, "gap_of_these_bands_eV": 2.19}, "structure": {"cell": {"a": 6.54, "b": 6.002, "c": 7.485, "beta": 109.71}, "sites": [["Li", "2e", 0.15, 0.25, 0.3644], ["Ba", "2e", 0.6912, 0.25, 0.4217], ["Ba", "2e", 0.7647, 0.25, 0.946], ["Re", "2e", 0.2073, 0.25, 0.7861], ["N", "2e", 0.3727, 0.25, 0.0337], ["N", "2e", 0.3793, 0.25, 0.6343], ["N", "4f", 0.032, 0.0077, 0.7347]], "relaxed_in": "r²SCAN", "starting_structure": "a calculated one from the Materials Project"}, "ground_state": {"method": "r²SCAN", "program": "dft", "energy_above_hull_meV_per_atom": 0, "magnetic_order": "none"}, "notes_on_the_results": {"notes": ["The bands have a gap of 2.19 eV, against a gap of 2.19 eV without spin–orbit coupling.", "Within 0.3 eV of their top, the valence bands have maxima at the zone-boundary point k = (0.5, 0, −0.5) (one valley), at a point near k = (0.3, 0, 0.18) (2 valleys, 0.20 eV lower) and at a point near k = (0.25, 0, 0.17) (2 valleys, 0.28 eV lower). Here k is in the reciprocal axes of the conventional cell. Valleys with a barrier of under 15 meV between them count as one.", "The highest power factor is sought among the dopings of 10¹⁷ to 10²¹ per cm³ that give the coefficient the carriers' own sign, and leave the Fermi level within 0.5 eV of the gap. At 900 K it is still rising at one of those limits."]}, "run_times": {"this_property": ["r²SCAN+SOC single point with band energies, 3 runs (16 atoms, 36 k-points): from 21 s (bands at 48 k-points) to 48 s (bands at 149 k-points) on 16 vCPUs (AMD EPYC), summing to 1.7 min.", "BoltzTraP2, band interpolation and Boltzmann transport (16 atoms, 11 bands, 254 irreducible k-points): 5 s on 4 vCPUs (AMD EPYC).", "BoltzTraP2, band interpolation and search for valleys (16 atoms, 11 bands, 254 irreducible k-points): 3 s on 4 vCPUs (AMD EPYC).", "Together these used 28 vCPU-minutes."]}}